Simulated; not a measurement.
{"formula": "LiTaO3", "space_group": "R3c", "property": "a dopant's or impurity's charge states, levels and formation energy", "of": {"defect": "Cd on Ta's site"}, "series": ["Guests on Ta's site in LiTaO3 (R3c)", "Cd on Ta's site in different crystals"], "results": {"r²SCAN": {"method": {"name": "r²SCAN supercell at one k-point, searched from several starting structures in PBEsol, corrected for its size, and set against HSE06's band edges", "program": "VASP 6.6.1 for the supercells and the alignment of the band edges, and our DFT code for the host's permittivities, gap in HSE06 and competing phases, with our own scripts for the search, the relaxations and the size correction", "known_error": "As it's run here, against 16 measured levels of s and p elements on a site (12 in Si or Ge), this method was 0.09 eV off on average, or 7% of the gap (34% at worst), where guessing mid-gap is 31% off. That passed our mark. It gave no value for 2 more. The tests of the method as it's run here weren't blind: the calculation, and our rules for which values count, were refined after results on those cases had been seen, though nothing was fitted to them. Formation energies were checked only for 8 interstitial 3d metals in Si, and were 0.43 eV (16%) from measured ones on average, and mostly too low.", "formation_energies": "They are VASP's, and aren't shifted to our DFT code's, since no repeat in that code gave one. Only one of the host's elements is set by our DFT code's formation energy of the host. VASP's PAW files here are lighter, and on 247 binary compounds such files' formation energies differed from our DFT code's by 2% on average, but by up to 0.6 eV an ion in oxides."}, "values": {"stable_charges": null, "transition_levels": null, "formation_energy_with_fermi_level_at_valence_band_top_eV": null, "formation_energy_with_fermi_level_in_mid_gap_eV": null}}, "HSE06": {"method": {"name": "HSE06 supercell at one k-point, with the atoms relaxed from where r²SCAN left them after a search in PBEsol, and also from where the other hybrid did, and corrected for its size", "program": "Our DFT code, after the semilocal runs in VASP 6.6.1, with our own scripts for the search, the relaxations and the size correction", "known_error": "As it's run here, against 18 measured levels of s and p elements on a site (13 in Si or Ge), this method was 0.08 eV off on average, or 9% of the gap (36% at worst), and mostly too high, where guessing mid-gap is 32% off. That passed our mark. The tests of the method as it's run here weren't blind: the calculation, and our rules for which values count, were refined after results on those cases had been seen, though nothing was fitted to them."}, "values": {"stable_charges": null, "transition_levels": null}}, "DD-RSH-CAM": {"method": {"name": "DD-RSH-CAM supercell at one k-point, with the atoms relaxed from where r²SCAN left them after a search in PBEsol, and also from where the other hybrid did, and corrected for its size", "program": "Our DFT code, after the semilocal runs in VASP 6.6.1, with our own scripts for the search, the relaxations and the size correction", "known_error": "As it's run here, against 16 measured levels of s and p elements on a site (13 in Si or Ge), this method was 0.10 eV off on average, or 10% of the gap (42% at worst), and mostly too high, where guessing mid-gap is 31% off. That passed our mark. It gave no value for 2 more. The tests of the method as it's run here weren't blind: the calculation, and our rules for which values count, were refined after results on those cases had been seen, though nothing was fitted to them."}, "values": {"stable_charges": null, "transition_levels": null}}}, "agreement": "No functional gave this defect settled charges or levels, so there are none to compare.", "explaining_quantities": {"about": "These are for the first supercell, and the charges that came out stable, except those whose energy is only an estimate. Each functional relaxes from the last one's structure, and stops once it's predicted to gain under 8 meV more (16 in r²SCAN, after its first step), so distances may be a few hundredths of an Å off its own minimum, or still the last one's. One k-point can split bonds that should be equal, by as much as 6% for a soft centre in a narrow gap, and so a splitting of that size doesn't show a real distortion. A guest's move off its site may be false too. Orbitals are Kohn–Sham ones at the supercell's one k-point, which misses the band edges, and count from that functional's own valence-band top with no correction for the cell's charge, so they aren't transition levels. The nearest atoms needn't all be bonded.", "host_band_edges_on_r²SCAN's_structure_with_the_mean_potentials_aligned": {"r²SCAN": {"valence_band_top_eV": 0.0, "conduction_band_bottom_eV": 4.33}, "HSE06": {"valence_band_top_eV": -0.72, "conduction_band_bottom_eV": 4.71}}, "r²SCAN": {"moments_and_shares": "within VASP's atomic spheres", "nearest_atoms_of_the_replaced_atom_Å": {"O": [1.92, 1.92, 1.92, 2.06, 2.07, 2.07]}, "by_charge": {"+3": {"is_settled": false, "nearest_atoms_Å": {"O": [2.12, 2.13, 2.13, 2.16, 2.35, 2.61]}, "guest_off_its_site_Å": 0.05, "largest_move_of_a_host_atom_Å": 1.78, "the_cell's_moment_μB": 2, "moment_on_the_guest_μB": 0.07, "highest_filled_orbital": {"eV": 0.15, "percent_on_the_guest": 7}, "lowest_empty_orbital": {"eV": 0.76, "percent_on_the_guest": 6}}, "+2": {"is_settled": false, "nearest_atoms_Å": {"O": [2.08, 2.1, 2.13, 2.14, 2.39, 2.66]}, "guest_off_its_site_Å": 0.08, "largest_move_of_a_host_atom_Å": 1.75, "the_cell's_moment_μB": 1, "moment_on_the_guest_μB": 0.09, "highest_filled_orbital": {"eV": 0.24, "percent_on_the_guest": 4}, "lowest_empty_orbital": {"eV": 0.79, "percent_on_the_guest": 14}}, "-1": {"is_settled": false, "nearest_atoms_Å": {"O": [2.12, 2.12, 2.13, 2.19, 2.19, 2.19]}, "guest_off_its_site_Å": 0.03, "largest_move_of_a_host_atom_Å": 0.23, "the_cell's_moment_μB": 2, "moment_on_the_guest_μB": 0.18, "highest_filled_orbital": {"eV": 0.17, "percent_on_the_guest": 2}, "lowest_empty_orbital": {"eV": 0.91, "percent_on_the_guest": 14}}, "-2": {"is_settled": false, "nearest_atoms_Å": {"O": [2.14, 2.14, 2.17, 2.25, 2.25, 2.26]}, "guest_off_its_site_Å": 0.03, "largest_move_of_a_host_atom_Å": 0.33, "percent_of_the_trapped_carrier_on_the_guest": 9}, "-3": {"is_settled": false, "nearest_atoms_Å": {"O": [2.15, 2.16, 2.16, 2.29, 2.29, 2.29]}, "guest_off_its_site_Å": 0.08, "largest_move_of_a_host_atom_Å": 0.3, "the_cell's_moment_μB": 0, "highest_filled_orbital": {"eV": 0.53, "percent_on_the_guest": 14}, "lowest_empty_orbital": {"eV": 4.36, "percent_on_the_guest": 0}}}}, "HSE06": {"moments_and_shares": "Hirshfeld's and Voronoi's, in our DFT code", "nearest_atoms_of_the_replaced_atom_Å": {"O": [1.91, 1.91, 1.91, 2.06, 2.06, 2.07]}, "by_charge": {"+3": {"is_settled": false, "nearest_atoms_Å": {"O": [2.11, 2.13, 2.15, 2.2, 2.35, 2.65]}, "guest_off_its_site_Å": 0.07, "largest_move_of_a_host_atom_Å": 1.82, "the_cell's_moment_μB": 2, "moment_on_the_guest_μB": 0.05, "highest_filled_orbital": {"eV": 0.23, "percent_on_the_guest": 8}, "lowest_empty_orbital": {"eV": 2.47, "percent_on_the_guest": 4}}, "+2": {"is_settled": false, "nearest_atoms_Å": {"O": [2.11, 2.12, 2.15, 2.17, 2.39, 2.65]}, "guest_off_its_site_Å": 0.07, "largest_move_of_a_host_atom_Å": 1.79, "the_cell's_moment_μB": 1, "moment_on_the_guest_μB": 0.03, "highest_filled_orbital": {"eV": 0.36, "percent_on_the_guest": 8}, "lowest_empty_orbital": {"eV": 2.59, "percent_on_the_guest": 4}}, "+1": {"is_settled": false, "nearest_atoms_Å": {"O": [2.1, 2.12, 2.13, 2.18, 2.45, 2.69]}, "guest_off_its_site_Å": 0.11, "largest_move_of_a_host_atom_Å": 1.77, "the_cell's_moment_μB": 0, "highest_filled_orbital": {"eV": 0.51, "percent_on_the_guest": 11}, "lowest_empty_orbital": {"eV": 5.36, "percent_on_the_guest": 1}}, "-3": {"is_settled": false, "nearest_atoms_Å": {"O": [2.15, 2.15, 2.15, 2.28, 2.28, 2.28]}, "guest_off_its_site_Å": 0.06, "largest_move_of_a_host_atom_Å": 0.29, "the_cell's_moment_μB": 0, "highest_filled_orbital": {"eV": 0.58, "percent_on_the_guest": 11}, "lowest_empty_orbital": {"eV": 5.52, "percent_on_the_guest": 0}}}}, "DD-RSH-CAM": {"moments_and_shares": "Hirshfeld's and Voronoi's, in our DFT code", "nearest_atoms_of_the_replaced_atom_Å": {"O": [1.9, 1.9, 1.91, 2.06, 2.06, 2.06]}, "by_charge": {"+3": {"is_settled": false, "nearest_atoms_Å": {"O": [2.11, 2.12, 2.16, 2.21, 2.34, 2.64]}, "guest_off_its_site_Å": 0.1, "largest_move_of_a_host_atom_Å": 1.85, "the_cell's_moment_μB": 2, "moment_on_the_guest_μB": 0.03, "highest_filled_orbital": {"eV": 0.22, "percent_on_the_guest": 7}, "lowest_empty_orbital": {"eV": 4.39, "percent_on_the_guest": 3}}, "+2": {"is_settled": false, "nearest_atoms_Å": {"O": [2.11, 2.13, 2.15, 2.18, 2.38, 2.66]}, "guest_off_its_site_Å": 0.08, "largest_move_of_a_host_atom_Å": 1.82, "the_cell's_moment_μB": 1, "moment_on_the_guest_μB": 0.01, "highest_filled_orbital": {"eV": 0.38, "percent_on_the_guest": 7}, "lowest_empty_orbital": {"eV": 4.68, "percent_on_the_guest": 2}}, "0": {"is_settled": false, "nearest_atoms_Å": {"O": [2.2, 2.2, 2.2, 2.22, 2.22, 2.22]}, "guest_off_its_site_Å": 0.12, "largest_move_of_a_host_atom_Å": 0.33, "the_cell's_moment_μB": 1, "moment_on_the_guest_μB": 0.01, "highest_filled_orbital": {"eV": 0.34, "percent_on_the_guest": 8}, "lowest_empty_orbital": {"eV": 4.53, "percent_on_the_guest": 2}}, "-2": {"is_settled": false, "nearest_atoms_Å": {"O": [2.14, 2.16, 2.23, 2.24, 2.25, 2.26]}, "guest_off_its_site_Å": 0.05, "largest_move_of_a_host_atom_Å": 0.36, "the_cell's_moment_μB": 1, "moment_on_the_guest_μB": 0.02, "highest_filled_orbital": {"eV": 0.49, "percent_on_the_guest": 9}, "lowest_empty_orbital": {"eV": 4.53, "percent_on_the_guest": 2}}, "-3": {"is_settled": false, "nearest_atoms_Å": {"O": [2.15, 2.15, 2.16, 2.28, 2.28, 2.28]}, "guest_off_its_site_Å": 0.04, "largest_move_of_a_host_atom_Å": 0.29, "the_cell's_moment_μB": 0, "highest_filled_orbital": {"eV": 0.52, "percent_on_the_guest": 8}, "lowest_empty_orbital": {"eV": 6.64, "percent_on_the_guest": 0}}}}}, "structure": {"host": {"relaxed_in": "r²SCAN", "relaxed_by": "our DFT code", "cell": {"a": 5.137, "c": 13.801}, "sites": [["Li", "6a", 0, 0, 0], ["Ta", "6a", 0, 0, 0.2171], ["O", "18b", 0.0471, 0.3436, 0.286]], "starting_structure": "a measured one from the Crystallography Open Database"}, "defect_in_r²SCAN": {"supercell_vectors_Å": [[5.137, -8.898, 0.0], [-5.137, -8.898, 0.0], [-5.137, -2.966, -9.201]], "the_16_nearest_atoms_from_the_guest_by_charge_Å": {"+3, not settled": [["O", -0.89, 1.66, 0.97], ["O", -1.03, -1.58, 1.0], ["O", 0.92, 1.36, -1.36], ["O", 1.95, -0.26, 0.88], ["O", -1.67, -0.2, -1.64], ["O", -0.62, -0.74, -2.42], ["Li", -0.05, 2.92, -0.77], ["Li", -2.67, -1.62, -0.63], ["Li", 2.77, -1.51, -0.55], ["Li", 2.58, 1.5, 1.42], ["Li", -2.66, 1.43, 1.62], ["Li", 0.01, -3.07, 1.63], ["O", 1.53, 3.12, 0.98], ["Ta", -0.18, 2.9, 2.15], ["O", 1.89, -2.93, 0.95], ["O", -3.5, -0.25, 0.99]], "+2, not settled": [["O", -1.09, -1.52, 0.92], ["O", 1.9, -0.28, 0.85], ["O", 0.94, 1.31, -1.4], ["O", -0.92, 1.71, 0.89], ["O", -1.65, -0.2, -1.71], ["O", -0.6, -0.77, -2.48], ["Li", -0.04, 2.89, -0.84], ["Li", -2.57, -1.63, -0.64], ["Li", 2.78, -1.48, -0.57], ["Li", 2.57, 1.48, 1.29], ["Li", -0.02, -3.0, 1.52], ["Li", -2.67, 1.46, 1.55], ["O", 1.52, 3.09, 0.89], ["Ta", -0.18, 2.9, 2.08], ["O", 0.88, 1.55, 3.11], ["O", 1.88, -2.93, 0.88]], "-1, not settled": [["O", -1.09, -1.51, 1.01], ["O", 1.86, -0.18, 1.01], ["O", -0.78, 1.71, 1.0], ["O", -1.67, 0.08, -1.42], ["O", 0.9, 1.4, -1.43], ["O", 0.77, -1.48, -1.42], ["Li", 0.0, 0.0, -2.82], ["Li", 2.54, -1.44, -0.62], ["Li", -2.51, -1.49, -0.62], ["Li", -0.03, 2.92, -0.62], ["Li", 0.02, -2.98, 1.62], ["Li", -2.59, 1.49, 1.64], ["Li", 2.58, 1.51, 1.64], ["O", 1.57, 3.12, 1.0], ["O", 1.92, -2.92, 1.0], ["O", -3.49, -0.19, 1.01]], "-2, not settled": [["O", -0.77, 1.73, 0.99], ["O", 1.9, -0.19, 0.98], ["O", -1.07, -1.64, 0.94], ["O", -1.68, 0.1, -1.5], ["O", 0.92, 1.43, -1.48], ["O", 0.79, -1.5, -1.5], ["Li", -0.01, 0.0, -2.81], ["Li", 2.52, -1.41, -0.65], ["Li", -0.03, 2.91, -0.66], ["Li", -2.53, -1.46, -0.76], ["Li", -2.56, 1.49, 1.56], ["Li", 2.58, 1.5, 1.58], ["Li", 0.08, -3.04, 1.61], ["O", -3.46, -0.19, 0.94], ["O", 1.93, -2.92, 0.94], ["O", 1.59, 3.16, 0.94]], "-3, not settled": [["O", -0.81, 1.76, 0.94], ["O", 1.93, -0.18, 0.94], ["O", -1.13, -1.59, 0.93], ["O", -1.69, 0.08, -1.55], ["O", 0.92, 1.42, -1.55], ["O", 0.78, -1.51, -1.54], ["Li", 0.0, 0.0, -2.83], ["Li", -2.46, -1.47, -0.71], ["Li", -0.04, 2.87, -0.71], ["Li", 2.51, -1.4, -0.7], ["Li", 0.01, -2.98, 1.53], ["Li", 2.58, 1.5, 1.53], ["Li", -2.58, 1.49, 1.54], ["O", 1.57, 3.11, 0.88], ["O", 1.91, -2.92, 0.88], ["O", -3.48, -0.19, 0.89]]}}}, "notes": {"on all the methods": ["Charges from +3 to −5 were calculated, in a supercell of 80 atoms whose images lie 10.3 Å apart. There, at one mean-value k-point, away from Γ, VASP relaxed 58 defect structures with PBEsol, and then, with r²SCAN, the best at each charge that the defect held. A relaxation stops, often at its first step in the second functional, once it is predicted to gain under 4 meV more in the first or 8 meV in the second (16 after its first step), and that gain is counted. One that runs out of steps may have up to 50 meV left. The size correction (after Kumagai and Oba) uses a static permittivity of 34 to 39 by axis.", "At a charge of +1 at least one starting structure didn't settle, or moved atoms too far out for this cell, and is left out.", "Only the nearest neighbours are listed, so longer bonds may be left out.", "Every value leaves out spin–orbit coupling, which in r²SCAN narrows the host's gap by 0.12 eV (3%).", "The host was relaxed with its symmetry kept. On a coarser k-mesh that both codes took, VASP's gap with the supercell's PAW files differs from our DFT code's in HSE06 by −0.098 eV (−1.8%), and in DD-RSH-CAM by −0.198 eV (−3.0%). The conduction-band bottom is set by our DFT code's gap, so depths below it from VASP's cells would change by as much against VASP's own.", "DD-RSH-CAM's share of exact exchange comes from the electronic permittivity in r²SCAN, and wasn't made self-consistent. Fitted to the screening in the random-phase approximation on r²SCAN's bands, its inverse range is 1.42 Å⁻¹.", "The search can miss a lower structure. In the quickest 59 settled defects of a random sample, twelve further random starting structures at each charge that they held lowered the least energy at some Fermi level by over 0.1 eV in 8, in r²SCAN's first supercell, and by up to 1.3 eV (26% of that gap). This record's search had no such random structures.", "To scale any error here, 0.1 eV is 1.8% of this crystal's gap in HSE06. The tests and other runs of ours that the methods' notes cite mostly used earlier builds of the programs."], "on r²SCAN": ["The band edges are HSE06's, by our DFT code, 5.4 eV apart, with the top placed by VASP. Aligned by the mean electrostatic potential, HSE06's valence-band top lies 0.72 eV below r²SCAN's, and its conduction-band bottom 0.38 eV above r²SCAN's, whose gap is 4.33 eV with the supercell's settings. Unless it is said below, a deep level stays put while those edges move, so its depth changes by that edge's shift.", "The defect's levels aren't settled, since at a charge of +1 a run didn't finish or didn't settle.", "The study goes on without counting those runs of the defect, so none of the numbers below is settled. As the Fermi level rises through the gap, the defect's charge goes from +3 to +2, then −1, then −2, then −3. (+3/+2) lies 1.01 eV above the valence-band top and 4.43 eV below the conduction-band bottom. (+2/−1) lies 1.25 eV above the valence-band top and 4.19 eV below the conduction-band bottom. It takes more than one electron at once (negative U), and there the charge +1 lies 0.02 eV higher and 0 lies 0.23 eV higher. (−1/−2) lies 1.46 eV above the valence-band top and 3.98 eV below the conduction-band bottom. (−2/−3) lies 1.61 eV above the valence-band top and 3.83 eV below the conduction-band bottom: its hole traps itself on a single O (one with 1 Cd, 2 Li and 1 Ta neighbours). That comes from the closed shell's own orbital, counted from the band edge, which avoids the self-interaction that spreads such a carrier. This level moves with that edge, so HSE06's shift is no part of its depth.", "At a charge of −3, it has 6 O at 2.15 to 2.29 Å, where Ta had 6 O at 1.91 to 2.07 Å. At a charge of −1, with two unpaired electrons and 59% of the atoms' spin on three O and one Cd, it has 6 O at 2.12 to 2.19 Å, where Ta had 6 O at 1.91 to 2.07 Å. At a charge of +2, with one unpaired electron and 50% of the atoms' spin on two O, it has 5 O at 2.08 to 2.39 Å, where Ta had 6 O at 1.91 to 2.07 Å (of which 1 O is now 2.66 Å away), and one O atom has moved 1.8 Å off its site, and two O have formed a bond of 1.42 Å. At a charge of +3, with two unpaired electrons and 61% of the atoms' spin on two O, it has 5 O at 2.12 to 2.35 Å, where Ta had 6 O at 1.91 to 2.07 Å (of which 1 O is now 2.61 Å away), and one O atom has moved 1.8 Å off its site, and two O have formed a bond of 1.42 Å. At a charge of −2 the defect has the trapped hole. 63% of its orbital is on one O, with 10% on another O and 9% on one Cd nearby. The first O's bond to Ta, of 1.87 Å, lengthens by 0.21 Å, its 2 bonds to Li, of 1.89 to 2.12 Å, lengthen by between 0.05 and 0.13 Å, and its bond to Cd, of 2.16 Å, lengthens by 0.01 Å.", "Formation energy, not settled: 1.99 eV with the Fermi level in mid-gap (2.33 eV at the valence-band top and −6.16 eV at the conduction-band bottom), under the conditions of growth that favour the defect most, with chemical potentials, counted from the elements at 0 K, of −1.42 eV for Cd and −8.49 eV for Ta, in equilibrium with O₂ gas at 1000 K and 1 bar, solid Cd₂Ta₂O₇ from the Materials Project and solid Li₃TaO₄ (structure from our own calculations). Where the energy is below zero, the defect would form until it had moved the Fermi level.", "At a charge of −2 the defect can capture an electron from the conduction-band bottom, which frees 3.83 eV. Its luminescence isn't settled, since its levels aren't, so these numbers are only for information. The atoms then move, by 2.7 amu^½ Å in mass-weighted distance, and give 1.31 eV to phonons, so the emission peaks at 2.52 eV. Of that relaxation, 0.48 eV is the correction for the cell's size, mostly for the ions' polarisation beyond it. The motion and its forces are only those within the cell. By the forces that set off that motion, the phonons' mean energy is 60 meV, and so the Huang–Rhys factor is 22. That makes the band 0.66 eV wide at half its height in the cold, and 0.73 eV at 300 K. The two states' parabolas cross 1.2 eV up, which is the classical barrier to capture without light. Any error in HSE06's gap passes into these energies.", "The chemical potentials rest on energies at 0 K in r²SCAN, by our DFT code, of the elements, the host and any competing phases, each relaxed within its symmetry and searched for lower magnetic states in small cells. Those phases were picked from lists of known and predicted crystals by earlier calculations and learned potentials' estimates, so one may have been missed. Unmeasured cells that seem to be only the host with a little of the guest weren't counted."], "on HSE06": ["The defect's levels aren't settled, since at a charge of +1 a run didn't finish or didn't settle. The study goes on without counting those runs of the defect, so none of the numbers below is settled.", "Our DFT code then relaxed the perfect cell and 14 of the defect's structures in HSE06, on the same lattice. The perfect cell's atoms moved by up to 0.02 Å, which gained 0.08 eV, and the defect's structures were given the same moves beforehand. The valence-band top and the gap of 5.43 eV are HSE06's by our DFT code for the crystal's own cell, whose atoms were relaxed likewise, but on a k-mesh and with its symmetry kept. That narrowed the gap by 0.01 eV.", "At each structure's end our DFT code searched for a lower electronic state, with the net spin free. The atoms were held in that search, so it can miss a state that is lower only once they have moved. For the states that count it found none more than 0.03 eV lower.", "At a charge of +3 the defect was also relaxed from the structure and spin that it has in DD-RSH-CAM, which gave the state that counts, whose gain on relaxing is from there. At a charge of 0 the defect was also relaxed from the structure and spin that it has in DD-RSH-CAM, which gave the state that counts, whose gain on relaxing is from there. At a charge of −1 the defect was also relaxed from the structure and spin that it has in DD-RSH-CAM, which gave the state that counts, whose gain on relaxing is from there. At a charge of −2 the defect was also relaxed from the structure and spin that it has in DD-RSH-CAM, which gave no clearly lower state that it holds tightly.", "As the Fermi level rises through the gap, the defect's charge goes from +3 to +2, then +1, then −3. (+3/+2) lies 0.96 eV above the valence-band top and 4.47 eV below the conduction-band bottom. (+2/+1) lies 1.20 eV above the valence-band top and 4.22 eV below the conduction-band bottom. (+1/−3) lies 1.53 eV above the valence-band top and 3.90 eV below the conduction-band bottom. It takes more than one electron at once (negative U), and there the charge 0 lies 0.55 eV higher, −1 lies 0.31 eV higher and −2 lies 0.10 eV higher.", "Counting from the valence-band top, the study from r²SCAN's energies, in HSE06's gap of 5.44 eV on r²SCAN's structure, has (+3/+2) at 1.01 eV; (+2/−1) at 1.25 eV; (−1/−2) at 1.46 eV; (−2/−3) at 1.61 eV. That study's energy at a charge of −2 isn't plain r²SCAN's, whose self-interaction tends to spread a carrier. The trapped hole's energy is taken from its orbital, as calculated in the same structure without that carrier.", "At a charge of −3, it has 6 O at 2.15 to 2.28 Å, where Ta had 6 O at 1.90 to 2.07 Å. At a charge of +1, it has 5 O at 2.10 to 2.45 Å, where Ta had 6 O at 1.90 to 2.07 Å (of which 1 O is now 2.69 Å away), and one O atom has moved 1.8 Å off its site, and two O have formed a bond of 1.37 Å. At a charge of +2, with one unpaired electron and 78% of the atoms' spin on one O, it has 5 O at 2.11 to 2.39 Å, where Ta had 6 O at 1.90 to 2.07 Å (of which 1 O is now 2.65 Å away), and one O atom has moved 1.8 Å off its site, and two O have formed a bond of 1.40 Å. At a charge of +3, with two unpaired electrons and 81% of the atoms' spin on two O, it has 5 O at 2.11 to 2.35 Å, where Ta had 6 O at 1.90 to 2.07 Å (of which 1 O is now 2.65 Å away), and one O atom has moved 1.8 Å off its site, and two O have formed a bond of 1.41 Å.", "The defect's own relaxation in HSE06 gained 0.06 eV at +3, 0.37 eV at +2, 0.12 eV at +1, 0.03 eV at 0, 0.04 eV at −1, 0.20 eV at −2 and 0.02 eV at −3. With self-interaction taken out, the study in r²SCAN traps a hole 1.61 eV from the valence-band top, at a charge of −2. Methods can differ by half an eV or more on such a carrier, even on one structure.", "At a charge of −2 the defect can capture an electron from the conduction-band bottom, which frees 4.00 eV. Its luminescence isn't settled, since its levels aren't, so these numbers are only for information. The atoms then move, by 2.6 amu^½ Å in mass-weighted distance, and give 1.40 eV to phonons, so the emission peaks at 2.60 eV. Of that relaxation, 0.43 eV is the correction for the cell's size, mostly for the ions' polarisation beyond it. The motion and its forces are only those within the cell. By the forces that set off that motion, the phonons' mean energy is 61 meV, and so the Huang–Rhys factor is 23. That makes the band 0.69 eV wide at half its height in the cold, and 0.76 eV at 300 K. The two states' parabolas cross 1.2 eV up, which is the classical barrier to capture without light. Any error in HSE06's gap passes into these energies. This capture is at the level (−2/−3), 1.43 eV above the valence-band top and 4.00 eV below the conduction-band bottom. That isn't among the levels above, since the state at a charge of −2 misses being stable by 0.10 eV where it comes nearest. In that state, with one unpaired electron and 69% of the atoms' spin on one O, it has 6 O at 2.14 to 2.25 Å, where Ta had 6 O at 1.90 to 2.07 Å.", "This Cd has no valence electron left to give once the defect's charge is −3, so at +1 the further holes are on the host's atoms."], "on DD-RSH-CAM": ["The defect's levels aren't settled, since at a charge of +1 a run didn't finish or didn't settle. The study goes on without counting those runs of the defect, so none of the numbers below is settled.", "Our DFT code then relaxed the perfect cell and 13 of the defect's structures in DD-RSH-CAM, on the same lattice. The perfect cell's atoms moved by up to 0.04 Å, which gained 0.30 eV, and the defect's structures were given the same moves beforehand. The valence-band top and the gap of 6.54 eV are DD-RSH-CAM's by our DFT code for the crystal's own cell, whose atoms were relaxed likewise, but on a k-mesh and with its symmetry kept. That narrowed the gap by 0.01 eV. DD-RSH-CAM's share of exact exchange falls from 100% at short range to 22% at long range, which is the inverse of the crystal's electronic permittivity, and is half way between at 0.3 Å. Where a band edge is made of d levels whose shell isn't full, DD-RSH-CAM's gap can be far too wide: by 1 to 3 eV in the monoxides from MnO to NiO (Liu et al., 2020, J. Phys.: Condens. Matter 32, 015502). In our tests it is 0.7 eV too wide in TiO₂, whose shell is empty, and in LiCoO₂, whose cobalt has no moment, it is 6.5 eV where HSE06 gives 4.2.", "At each structure's end our DFT code searched for a lower electronic state, with the net spin free. The atoms were held in that search, so it can miss a state that is lower only once they have moved. For the states that count it found none more than 0.03 eV lower.", "At a charge of +3 the defect was also relaxed from the structure and spin that it has in HSE06, which gave no clearly lower state that it holds tightly. At a charge of −1 the defect was also relaxed from the structure and spin that it has in HSE06, which gave no clearly lower state that it holds tightly. At a charge of −2 the defect was also relaxed from the structure and spin that it has in HSE06, which gave no clearly lower state that it holds tightly.", "As the Fermi level rises through the gap, the defect's charge goes from +3 to +2, then 0, then −2, then −3. (+3/+2) lies 1.98 eV above the valence-band top and 4.56 eV below the conduction-band bottom. (+2/0) lies 2.21 eV above the valence-band top and 4.33 eV below the conduction-band bottom. It takes more than one electron at once, but there the charge +1 lies 0.03 eV higher, so near that a negative U isn't shown. (0/−2) lies 2.35 eV above the valence-band top and 4.19 eV below the conduction-band bottom. It takes more than one electron at once, but there the charge −1 lies 0.00 eV higher, so near that a negative U isn't shown. (−2/−3) lies 2.43 eV above the valence-band top and 4.11 eV below the conduction-band bottom.", "Counting from the valence-band top, the study from r²SCAN's energies, in HSE06's gap of 5.4 eV, has (+3/+2) at 1.01 eV; (+2/−1) at 1.25 eV; (−1/−2) at 1.46 eV; (−2/−3) at 1.61 eV. That puts (+3/+2) 4.43 eV, (+2/−1) 4.19 eV, (−1/−2) 3.98 eV and (−2/−3) 3.83 eV below HSE06's conduction-band bottom. That study's energy at a charge of −2 isn't plain r²SCAN's, whose self-interaction tends to spread a carrier. The trapped hole's energy is taken from its orbital, as calculated in the same structure without that carrier.", "At a charge of −3, it has 6 O at 2.15 to 2.28 Å, where Ta had 6 O at 1.90 to 2.07 Å. At a charge of −2, with one unpaired electron and 85% of the atoms' spin on one O, it has 6 O at 2.14 to 2.26 Å, where Ta had 6 O at 1.90 to 2.07 Å. At a charge of 0, with one unpaired electron and 90% of the atoms' spin on three O, it has 6 O at 2.21 Å, where Ta had 6 O at 1.90 to 2.07 Å. At a charge of +2, with one unpaired electron and 87% of the atoms' spin on one O, it has 5 O at 2.11 to 2.38 Å, where Ta had 6 O at 1.90 to 2.07 Å (of which 1 O is now 2.66 Å away), and one O atom has moved 1.8 Å off its site, and two O have formed a bond of 1.39 Å. At a charge of +3, with two unpaired electrons and 87% of the atoms' spin on two O, it has 5 O at 2.11 to 2.34 Å, where Ta had 6 O at 1.90 to 2.07 Å (of which 1 O is now 2.64 Å away), and one O atom has moved 1.8 Å off its site, and two O have formed a bond of 1.40 Å.", "The defect's own relaxation in DD-RSH-CAM gained 0.54 eV at +3, 0.97 eV at +2, 0.31 eV at +1, 1.62 eV at 0, 0.92 eV at −1, 0.13 eV at −2 and 0.04 eV at −3. With self-interaction taken out, the study in r²SCAN traps a hole 1.61 eV from the valence-band top, at a charge of −2. Methods can differ by half an eV or more on such a carrier, even on one structure.", "At a charge of −2 the defect can capture an electron from the conduction-band bottom, which frees 4.11 eV. Its luminescence isn't settled, since its levels aren't, so these numbers are only for information. The atoms then move, by 3.2 amu^½ Å in mass-weighted distance, and give 1.82 eV to phonons, so the emission peaks at 2.29 eV. Of that relaxation, 0.45 eV is the correction for the cell's size, mostly for the ions' polarisation beyond it. The motion and its forces are only those within the cell. By the forces that set off that motion, the phonons' mean energy is 55 meV, and so the Huang–Rhys factor is 33. That makes the band 0.75 eV wide at half its height in the cold, and 0.84 eV at 300 K. The two states' parabolas cross 0.72 eV up, which is the classical barrier to capture without light. Any error in DD-RSH-CAM's gap passes into these energies."]}, "run_times": ["HSE06 single point, with a search for lower states, in our DFT code, 2 runs (80 atoms): 201 to 482 s each on 8 vCPUs (AMD EPYC).", "HSE06 relaxation, with a search for lower states, in our DFT code, 15 runs (80 atoms): 239 to 6,756 s each on 8 vCPUs (AMD EPYC, Intel Xeon).", "HSE06 band edges of the host in our DFT code (10 atoms): 16 s on 16 vCPUs (AMD EPYC).", "HSE06 relaxation of the host's own cell in our DFT code (10 atoms): 72 s on 8 vCPUs (Intel Xeon).", "HSE06 band edges of the host in our DFT code (10 atoms): 183 s on 8 vCPUs (Intel Xeon).", "DD-RSH-CAM single point, with a search for lower states, in our DFT code, 2 runs (80 atoms): 284 to 613 s each on 8 vCPUs (AMD EPYC).", "DD-RSH-CAM relaxation, with a search for lower states, in our DFT code, 15 runs (80 atoms): 610 to 12,202 s each on 8 vCPUs (AMD EPYC, Intel Xeon).", "DD-RSH-CAM band edges of the host in our DFT code (10 atoms): 32 s on 16 vCPUs (AMD EPYC).", "DD-RSH-CAM relaxation of the host's own cell in our DFT code (10 atoms): 115 s on 8 vCPUs (AMD EPYC).", "DD-RSH-CAM band edges of the host in our DFT code (10 atoms): 120 s on 8 vCPUs (AMD EPYC)."]}